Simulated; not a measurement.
{"formula": "LiNi3Ge", "space_group": "Cmcm", "property": "optical response and colour of a metal", "method": {"name": "r²SCAN", "program": "dft", "known_error": "In our tests on 21 metals, its reflectance near 633 nm missed the measured one by 4 percentage points in the median, but by 19 to 28 in copper, TiN and AuAl₂, and in an earlier test by 38 in VN."}, "notes": ["The spectrum is that of independent particles, without local fields or spin–orbit coupling. The free electrons' damping isn't calculated, but taken as 0.1 eV. The transitions between bands are smeared by 0.1 eV, and their lifetimes, which would smooth peaks and dips, are left out.", "A reflectance is a flat surface's at normal incidence, and the colour is that of its mirror reflection in daylight. They and ε are means over polarisations. The film is free-standing and has that mean ε, and the sunlight is AM1.5G. The sphere is far smaller than the wavelength, and a value for a range is a mean over photon energy.", "The lowest plasmon is taken as the first energy at which ε₁ rises through zero with an ε₂ under 2, or under 5 if that zero is sharp. The strongest peak of energy loss can lie far higher. Over 8 eV ε₁ often grazes zero, so the plasmon can be many eV wide, and another zero could have counted. Its energy hasn't been tested against measurement."], "values": {"unscreened_plasma_energy_of_free_electrons_eV": 4.77, "least_unscreened_plasma_energy_over_polarisations_eV": 4.14, "polarisation_of_plasmon_and_onset": "along b", "lowest_plasmon_eV": 17.14, "interband_onset_eV": null, "reflectance_percent": {"450 nm": 50, "550 nm": 59, "633 nm": 59, "650 nm": 60}, "permittivity_at_633_nm": {"ε1": -6.4, "ε2": 17}, "interband_ε2": {"0.5 eV": 77, "0.75 eV": 41, "1 eV": 30, "1.25 eV": 25, "1.5 eV": 20, "2 eV": 16, "3 eV": 10, "5 eV": 8.3}, "plasmonic_quality_−ε1/ε2_at_633_nm": 0.38, "colour_CIELAB": {"L*": 81, "a*": -1, "b*": 7, "C*": 7}, "sunlight_absorbed_by_an_opaque_piece_percent": 36, "daylight_through_a_10_nm_film_percent": 28, "width_of_hyperbolic_range_eV": 0.0, "absorption_of_a_small_sphere_in_water_um2_per_um3": {"400 to 700 nm": 21, "700 to 1350 nm": 5.5}, "mean_interband_ε2_from_800_to_2500_nm": 34}, "structure": {"cell": {"a": 3.695, "b": 15.941, "c": 3.702}, "sites": [["Li", "4c", 0, 0.1491, 0.25], ["Ni", "4c", 0, 0.5512, 0.25], ["Ni", "4c", 0, 0.7504, 0.25], ["Ni", "4c", 0, 0.9485, 0.25], ["Ge", "4c", 0, 0.3502, 0.25]], "relaxed_in": "r²SCAN", "starting_structure": "a calculated one from the Alexandria database"}, "ground_state": {"method": "r²SCAN", "program": "dft", "energy_above_hull_meV_per_atom": 35, "magnetic_order": "none"}, "notes_on_the_results": {"notes": ["The free electrons' plasma energy is 4.77 eV (4.1 along a, 5.4 along b and 4.7 along c). The plasmon is given for light polarised along b, where the crystal conducts best. That polarisation's ε₁ first rises through zero at 4.60 eV, but with an ε₂ of 7.4 that is too damped to count as a plasmon. The lowest zero that is sharp, or has little loss, is the plasmon at 17.14 eV.", "Up to 8 eV, the mean ε₂ of the transitions between bands has a local peak of 8.4 at 5.0 eV. For light polarised along b, the ε₂ of the transitions between bands is already over 1 at 0.3 eV, the lowest energy that is looked at, so no onset is given. A clear window, in which it stays under 1 just above the plasmon, is looked for only where the plasmon lies under 5 eV.", "At 633 nm, depending on the polarisation, it reflects 57% along a, 65% along b and 56% along c, a contrast of 9 points.", "The absorption of a small sphere of it in water has no strong, clear peak between 0.5 and 5 eV, but rises to 55 μm² per μm³ by 5 eV. The sphere's plasmon needs ε₁ near −3.5 and a small ε₂.", "From 6.99 eV to 8 eV, the highest that is looked at, ε₁ is negative for one polarisation and positive for another, and that is the widest of several such stretches. But to count as hyperbolic it has to be larger in size than ε₂ in both, and no such range is 0.05 eV wide. Within that stretch it comes nearest at 7.92 eV, where ε is 0.55 + 4.5i along a, −2.3 + 4.7i along b and 0.07 + 4.5i along c."]}, "run_times": {"this_property": ["r²SCAN single point with independent-particle optics (10 atoms, 540 k-points, 270-point k-mesh for the optics, 140 bands, k·p interpolation between the k-points): 2.8 min on 4 vCPUs (Intel Xeon)."]}}